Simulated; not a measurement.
{"formula": "CaInBr3", "space_group": "Cmcm", "property": "effective masses", "method": {"name": "r²SCAN+rVV10 without spin–orbit coupling or phonons, as the bare bands' conductivity masses, averaged over each edge's carriers at 300 K", "program": "The DFT code and BoltzTraP2 26.3.1", "known_error": "In our tests against HSE06 with spin–orbit coupling, r²SCAN's mean masses were 8% off for the electrons of 12 semiconductors and 13% off for the holes of nine, which were mostly too light."}, "notes": ["A carrier's mass is the harmonic mean over directions.", "The distance to the next band is the least at one k-point, among the states within 0.1 eV of the edge.", "Spin–orbit coupling on its heavy atoms can change the masses markedly.", "Coordinates of k are in the reciprocal axes of the conventional cell.", "The remaining notes are on the crystal's structure and ground state.", "The gap of a halide in r²SCAN+rVV10 is typically 25 to 35% too narrow, by our tests."], "structure": {"cell": {"a": 4.223, "b": 13.864, "c": 10.828}, "sites": [["Ca", "4a", 0, 0, 0], ["In", "4c", 0, 0.2601, 0.25], ["Br", "4c", 0, 0.9328, 0.25], ["Br", "8f", 0, 0.3626, 0.5469]], "relaxed_in": "r²SCAN+rVV10", "starting_structure": "a calculated one from the Materials Project"}, "values": {"electron_mass_mₑ": 0.52, "electron_masses_by_direction_mₑ": {"along a": 0.45, "along b": 0.51, "along c": 0.62}, "electron_density_of_states_mass_mₑ": 0.5, "effective_density_of_conduction_states_at_300_K_per_cm3": 9e+18, "conduction_bottom_at": "zone-boundary point k = (0, 1, 0)", "distance_to_the_next_conduction_band_eV": 0.74, "hole_mass_mₑ": 1.6, "hole_masses_by_direction_mₑ": {"along c": 1.2, "along b": 2.0, "along a": 2.1}, "hole_density_of_states_mass_mₑ": 1.6, "effective_density_of_valence_states_at_300_K_per_cm3": 5e+19, "valence_top_at": "Γ", "distance_to_the_next_valence_band_eV": 0.41}, "ground_state": {"method": "r²SCAN+rVV10", "program": "dft", "energy_above_hull_meV_per_atom": 0, "magnetic_order": "none"}, "notes_on_the_results": {"notes": ["The remaining notes are on the crystal's structure and ground state.", "An estimate puts this formula's other structure higher. It rests on a stored DFT result in the DFT code's r²SCAN, shifted by a fit to the scale of the DFT code's r²SCAN+rVV10. Only the shift depends on a structure that a learned potential relaxed."]}, "run_times": {"this_property": ["r²SCAN+rVV10 single point with band energies, 6 runs (10 atoms, 48 k-points): from 6 s (bands at 42 k-points) to 23 s (bands at 320 k-points) on 16 vCPUs (AMD EPYC), summing to 72 s.", "BoltzTraP2, band interpolation and Boltzmann transport (10 atoms, 4 bands, 539 irreducible k-points): 18 s on 4 vCPUs (AMD EPYC).", "Together these used 20 vCPU-minutes."]}}